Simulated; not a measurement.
{"formula": "V4GaC3", "space_group": "P6_3/mmc", "property": "orbital make-up of the electronic states", "method": {"name": "r²SCAN, with Löwdin's projections of the states", "program": "our DFT code", "known_error": "In our tests on 61 crystals, our DFT code and VASP agreed within 0.05 eV on a centre and 1 point on a share nine times in ten, but another choice of orbitals often changes a share by 10 to 60% of itself, and typically moves a centre by 0.1 eV, or by 0.3 for an early metal's d and 0.7 for a metal's p."}, "notes": ["Our DFT code projects the states on free atoms' orbitals, made orthogonal by Löwdin's method, and our own script averages over energy, so counts and shares are approximate.", "A shell's centre is the mean energy of the middle 80% of its filled states, over all its element's atoms, and its marks are the means around their 10% and 90% points. Its count includes its share of the bonds, so a formally empty shell has one too.", "Energies are from the Fermi level, and states are counted down to −17 eV. A shell may have gaps between its marks, so its centre is a mean and needn't be a level. Weight in a distant band can pull a mark far out, and the centre too.", "Densities of states are of both spins, and are converged to about 5%, except beside narrow peaks and in dips. Those at the Fermi level are averaged over about 0.1 eV, so beside a steep edge they take in its tail.", "The rest of the states lies in shells that aren't named, such as most elements' outer s, or in no orbital, as between the atoms. Most metals' empty p shells aren't projected on, so their neighbours' counts and shares take in part of that weight."], "values": {"filled_shells": {"V 3d": {"electrons_per_atom": 3.8, "centre_eV": -3.27, "lower_mark_eV": -7.7, "upper_mark_eV": -0.6}, "Ga 4s": {"electrons_per_atom": 1.2, "centre_eV": -6.75, "lower_mark_eV": -9.8, "upper_mark_eV": -3.3}, "Ga 4p": {"electrons_per_atom": 2.3, "centre_eV": -3.67, "lower_mark_eV": null, "upper_mark_eV": -1.6}, "C 2p": {"electrons_per_atom": 3.3, "centre_eV": -4.72, "lower_mark_eV": -6.5, "upper_mark_eV": -2.7}}, "states_at_the_fermi_level_per_eV_per_atom": 0.36, "mean_states_per_eV_per_atom_in_ranges_from_the_fermi_level": {"−1.5 to 0 eV": 0.38, "−0.3 to 0 eV": 0.32, "0 to 0.3 eV": 0.48, "0 to 1.5 eV": 0.93}, "shares_at_the_fermi_level_percent": {"V 3d": 94, "C 2p": 3, "Ga 4p": 2, "the rest": 1}, "states_at_the_fermi_level_per_eV_per_atom_of_its_element": {"V 3d": 0.68, "Ga 4s": 0.001, "Ga 4p": 0.067, "C 2p": 0.025}}, "structure": {"cell": {"a": 2.916, "c": 22.451}, "sites": [["V", "4e", 0, 0, 0.1557], ["V", "4f", "1/3", "2/3", 0.0549], ["Ga", "2c", "1/3", "2/3", 0.25], ["C", "2a", 0, 0, 0], ["C", "4f", "1/3", "2/3", 0.6088]], "relaxed_in": "r²SCAN", "starting_structure": "a calculated one, made by putting other elements into a structure from the Materials Project or the Crystallography Open Database and relaxing it with the learned potential PET-OMat"}, "ground_state": {"method": "r²SCAN", "program": "our DFT code", "energy_above_hull_meV_per_atom": 0, "magnetic_order": "none"}, "notes_on_the_results": {"notes": ["Part of Ga 4p lies far down, among the s bands, which pull its lower mark down to −8.4 eV, so that isn't given as a value.", "Within 1.5 eV of the Fermi level the density of states, per eV and atom and averaged over about 0.1 eV, is highest (1.53) at +1.05 eV. Within 1.5 eV of the Fermi level it is lowest (0.19) at −0.40 eV."]}, "run_times": {"this_property": ["Our DFT code, r²SCAN single point with density of states (16 atoms, 588 k-points, 2,028-point k-mesh for the density of states): 18 s on 16 vCPUs (AMD EPYC)."]}}